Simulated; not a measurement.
{"formula": "HfNbS4", "space_group": "P2/m", "property": "electric field gradients and quadrupole couplings", "method": {"name": "r²SCAN+rVV10", "program": "dft", "known_error": "In our tests on 74 crystals, 83 quadrupole couplings of various elements lay typically 10% from the measured ones, and within 25% four times in five, though small ones can be far off."}, "notes": ["The gradients are for atoms at rest. Vzz is the tensor's principal value of largest size. A coupling is the size of eQVzz/h, for the isotope's tabulated quadrupole moment Q (Stone, IAEA, INDC(NDS)-0833, 2021). A site's number counts its element's sites in the structure's order.", "Spin–orbit coupling is left out, which can move the gradients at and beside Hf. In our tests it moved some heavy elements' by next to nothing, and Bi's in Bi₂Se₃ by over half."], "caution": "Some of these results are doubtful; see the notes after them.", "structure": {"cell": {"a": 6.085, "b": 3.484, "c": 6.33, "beta": 107.83}, "sites": [["Hf", "1a", 0, 0, 0], ["Nb", "1e", 0.5, 0.5, 0], ["S", "2m", 0.2588, 0, 0.754], ["S", "2n", 0.2526, 0.5, 0.2475]], "relaxed_in": "r²SCAN+rVV10", "starting_structure": "a calculated one from the Alexandria database"}, "values": {"sites": {"Hf": {"Vzz_1e21_V_per_m2": -8.5, "asymmetry": 0.41, "isotope": "177Hf", "quadrupole_coupling_size_MHz": 693, "highest_NQR_line_MHz": 146}, "Nb": {"Vzz_1e21_V_per_m2": -5.02, "asymmetry": 0.43, "Vzz_axis": "at 61° to its shortest bond (to S)", "isotope": "93Nb", "quadrupole_coupling_size_MHz": 38.8, "highest_NQR_line_MHz": 6.37}, "S1": {"Vzz_1e21_V_per_m2": 1.2, "asymmetry": 0.83, "isotope": "33S", "quadrupole_coupling_size_MHz": 2.01, "highest_NQR_line_MHz": 1.12}, "S2": {"Vzz_1e21_V_per_m2": 1.1, "asymmetry": 0.36, "isotope": "33S", "quadrupole_coupling_size_MHz": 1.85, "highest_NQR_line_MHz": 0.946}}}, "ground_state": {"method": "r²SCAN+rVV10", "program": "dft", "energy_above_hull_meV_per_atom": 71, "magnetic_order": "none"}, "notes_on_the_results": {"notes": ["By Löwdin's projections, Nb's d orbitals hold 3.86 electrons, and dxy + dx²−y² − (dxz + dyz)/2 − dz² is −0.09, with z along the axis of Vzz. These counts move charge from anions to cations, so they compare only between sites with like neighbours, and to about 0.03 electron. A positive imbalance makes Vzz more positive, but uneven p orbitals, which aren't counted, often outweigh it.", "At Hf, S1 and S2, a coarser mesh of k-points may change the gradient by up to a quarter, or by 0.04 × 10²¹ V/m² where it is small.", "Where the asymmetry is near 1, Vzz's sign and axis say little.", "The remaining notes are on the crystal's structure and ground state.", "Another structure of this formula, one built by analogy in space group C2/m, lies 7 meV per atom below the crystal."]}, "run_times": {"this_property": ["r²SCAN+rVV10 single point with electric field gradients, 2 runs (6 atoms): 22 s (1,458 k-points) and 57 s (3,024 k-points) on 16 vCPUs (Intel Xeon).", "r²SCAN+rVV10 single point (6 atoms, 672 k-points): 8 s on 16 vCPUs (AMD EPYC).", "Together these used 23 vCPU-minutes."]}}